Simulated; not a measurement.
{"formula": "Ca2InGa6", "space_group": "P-3m1", "property": "plasma frequency and Fermi velocity", "method": {"name": "r²SCAN", "program": "The DFT code and BoltzTraP2 26.3.1", "known_error": "In our tests on 28 metals, its plasma frequencies missed the measured ones by 13% in the median and were mostly too high, most of all in the magnets Fe and FeSn, at 1.7 and 2.6 times the measured."}, "notes": ["BoltzTraP2 interpolated the bands from 2680 irreducible k-points. The sums over the Fermi surface are at 300 K, without spin–orbit coupling. The plasma frequency is Drude's, unscreened. All electrons are taken to have one mean free path λ, which isn't calculated. Correlations that make electrons heavier are left out."], "values": {"plasma_frequency_eV": 5.13, "rms_fermi_velocity_1e5_m_per_s": 7.87, "resistivity_times_mean_free_path_1e-16_ohm_m2": 15.5, "lowest_plasma_frequency_eV": 3.67, "highest_plasma_frequency_eV": 5.72, "resistivity_times_mean_free_path_along_best_axis_1e-16_ohm_m2": 12.9, "resistivity_times_mean_free_path_along_worst_axis_1e-16_ohm_m2": 26.2}, "structure": {"cell": {"a": 5.997, "c": 5.98}, "sites": [["Ca", "2d", "1/3", "2/3", 0.1391], ["In", "1a", 0, 0, 0], ["Ga", "6i", 0.1834, 0.8166, 0.6518]], "relaxed_in": "r²SCAN", "starting_structure": "a calculated one from the Alexandria database"}, "ground_state": {"method": "r²SCAN", "program": "dft", "energy_above_hull_meV_per_atom": 67, "magnetic_order": "none"}, "notes_on_the_results": {"notes": ["The plasma frequency is 5.72 eV in the ab plane and 3.67 along c, with a root mean square of 5.13. On their own k-mesh, these sums have 0.34 states per eV and atom at the Fermi level.", "The resistivity times λ is 12.9 × 10⁻¹⁶ Ω m² in the ab plane and 26.2 along c, with a harmonic mean of 15.5."]}, "run_times": {"this_property": ["r²SCAN single point with band energies (9 atoms, 336 k-points, bands at 62 k-points): 13 s on 4 vCPUs (AMD EPYC).", "r²SCAN single point with band energies, 8 runs (9 atoms, 336 k-points): from 9 s (bands at 146 k-points) to 44 s (bands at 2,680 k-points) on 16 vCPUs (AMD EPYC), summing to 2.6 min.", "BoltzTraP2, band interpolation and Boltzmann transport, 5 runs (9 atoms): from 9 s (5 bands, 62 irreducible k-points) to 54 s (6 bands, 2,680 irreducible k-points) on 4 vCPUs (AMD EPYC), summing to 96 s.", "Together these used 48 vCPU-minutes."]}}